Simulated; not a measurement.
{"material": "amorphous SiO₂/largely crystalline HfO₂ with an oxide layer of 75% Pm and 25% Pb", "family": "dipole layers between amorphous silica and largely crystalline hafnia", "design": {"dopant": "Pm", "codopant": "Pb", "share": 25}, "added_cations_1e14_per_cm2": {"Pb": 1.81, "Pm": 5.44}, "method": "Learned potentials made this structure. NEP89 quenched the two films, and PET-MAD relaxed them, and then, with every mass set to 25 u, melted the middle of the stack at 5000 K, held it at 3200 K for 4.5 ps, cooled it to 1400 K in 9 ps and then to 100 K, and relaxed it. r²SCAN in our DFT code at 500 eV (PAW, Γ point, dipole correction) then relaxed it for up to 12 steps, towards 0.12 eV/Å. Atoms tagged 0 stayed where the potentials put them, and those tagged 2 moved as one body. The undoped stacks' and crystalline oxides' values were calculated beforehand in our DFT code, with the same PAW files. A threshold shift is the vacuum step of a blank, which is the same stack with a layer of HfO₂, less this stack's. The learned potential is poor for open 4f shells, so it melted La in place of Pm, and only the DFT relaxation tells the two apart. There Pm is trivalent, with its 4f electrons held in the core, so their levels are left out of the gap.", "check_against_measurements": "This method missed its check: for six elements, differences between mean shifts were 0.32 V off, where 0.25 was allowed and predicting no change gives 0.44. That supports a large change's direction, and not its size. The other quantities are unchecked. No measured shift was compared for Pb. No measured shift was compared for Pm.", "limits": "There is no silicon channel, gate metal or fixed charge, and the layer was put at the interface by hand. The potentials have no explicit long-range electrostatics. PET-MAD's energies favour large dipoles more than r²SCAN's do, so it probably exaggerates differences between layers. The slab's free faces can set its gap. The melt's height is fixed by an assumed volume for each oxide, which the added thickness mostly repeats.", "note": "This is one small glass. Its step scatters from glass to glass by 0.6 to 1.2 V, depending on the layer, so only the mean of many is a prediction. A state's shares are as our DFT code divides it among the atoms, and another division would give other shares.", "caution": "Some of these results are doubtful; see the notes after them.", "zero_of_the_shifts": "The blank only adds HfO₂ to HfO₂, which should shift nothing, yet its vacuum step lies 0.26 ± 0.05 V from that of the stack with no layer, for an unknown cause. So the zero of these shifts is unsure by about that much, and those from the blank were mostly more negative than the measured ones.", "threshold_shift_of_all_cells_V": {"mean": -0.621, "standard_error": 0.069, "cells": 128, "mean_from_the_stack_with_no_layer": -0.356}, "r2SCAN": {"vacuum_step_hafnia_less_silica_eV": -0.092, "slab_gap_eV": 3.784, "highest_filled_state_shares": {"O": 0.96, "Si": 0.0, "Hf": 0.04, "Pm": 0.0, "Pb": 0.0}, "lowest_empty_state_shares": {"O": 0.44, "Si": 0.02, "Hf": 0.14, "Pm": 0.06, "Pb": 0.34}, "threshold_shift_V": -1.401, "largest_force_left_eV_per_angstrom": 0.083, "dopants": {"Pb": {"effective_coordination_number": 3.11, "oxygen_bond_angstrom": 2.346, "share_of_its_oxygens_on_Si": 0.43, "share_of_its_oxygens_on_Hf": 0.43}, "Pm": {"effective_coordination_number": 5.34, "oxygen_bond_angstrom": 2.365, "share_of_its_oxygens_on_Si": 0.27, "share_of_its_oxygens_on_Hf": 0.69}}, "Si_O_Si_bridges": 45, "oxygens_on_one_Si": 6, "O_O_bonds": 0}, "HSE06_on_that_structure": {"vacuum_step_hafnia_less_silica_eV": -0.145, "slab_gap_eV": 4.794}, "structure_from_the_learned_potentials": {"cell_angstrom": [10.5, 10.5, 29.0], "elements": "O Si Si O O Si Si O O Si O O Si O O O O O Si O O O O O O O O O Si O O Si O O O Si Si O O O Si O O O Si O O Si O O Si Si Si O Si O O O O Si O O Si Si Si O Si Si O O O O Hf Hf O Hf Hf O O O Hf Hf O O O O O O O O O O Hf O O O Hf Hf Hf O O O O O O Hf O Hf O O O O O O O O O Hf Hf Hf O O O Hf O O O Hf O O Hf Hf Hf O O Hf O O Hf O O Hf O Hf O O Pm O Pm O O O Pm O O Pm Pb Pb O O Pm Pm O", "tags": "1000101111101001001100001010101011101111000010000101110001101010001001101211121122121222121222211212211122211212112222212111111212112122221111221111111111111111111", "positions_angstrom": [[10.073, 0.085, 9.871], [2.773, 7.508, 6.018], [5.548, 6.995, 6.822], [3.584, 1.217, 7.763], [2.666, 2.377, 10.053], [3.217, 6.475, 8.528], [10.369, 4.93, 10.484], [1.842, 2.046, 12.591], [3.721, 0.02, 10.212], [4.322, 0.173, 11.737], [8.471, 2.453, 9.098], [2.497, 7.604, 7.617], [1.64, 0.542, 13.16], [8.548, 8.969, 5.86], [0.393, 4.509, 6.596], [1.943, 7.816, 12.396], [6.854, 7.806, 7.334], [10.115, 5.268, 8.959], [3.72, 1.39, 9.343], [5.629, 9.652, 11.783], [9.142, 8.653, 8.43], [6.147, 5.694, 6.06], [2.276, 0.732, 5.63], [8.913, 0.657, 7.397], [0.704, 3.608, 10.728], [10.33, 0.14, 5.252], [0.313, 10.494, 12.372], [8.212, 4.478, 7.304], [9.567, 0.329, 11.403], [4.796, 1.503, 5.48], [8.951, 4.444, 11.089], [2.027, 4.667, 6.55], [2.825, 6.732, 10.071], [7.159, 8.033, 10.412], [5.132, 2.089, 9.564], [0.05, 9.358, 8.85], [5.544, 3.62, 9.554], [3.07, 10.22, 12.774], [4.804, 1.588, 12.21], [4.557, 6.485, 12.369], [6.69, 4.342, 6.761], [7.545, 0.778, 5.136], [4.416, 7.71, 5.866], [2.776, 3.269, 6.14], [7.046, 9.535, 10.866], [5.593, 3.934, 7.903], [2.401, 5.958, 5.582], [9.656, 5.201, 7.412], [9.346, 6.672, 6.801], [8.31, 9.893, 11.895], [8.824, 0.057, 5.865], [2.074, 3.077, 11.377], [1.6, 7.397, 10.895], [0.903, 8.429, 9.866], [1.202, 10.078, 5.958], [2.55, 5.073, 8.038], [4.798, 6.534, 8.182], [0.395, 6.253, 11.244], [4.663, 4.666, 10.418], [6.364, 1.635, 5.893], [6.806, 3.525, 10.599], [6.475, 1.238, 7.476], [8.326, 3.004, 10.613], [3.366, 1.736, 6.247], [7.773, 1.135, 8.459], [0.888, 9.844, 7.548], [4.284, 4.914, 12.052], [8.456, 7.984, 7.126], [6.737, 3.186, 5.648], [2.724, 4.41, 12.033], [7.234, 0.154, 9.669], [1.851, 8.677, 5.364], [4.646, 5.72, 19.452], [4.668, 2.292, 23.438], [10.477, 2.367, 19.17], [8.285, 3.763, 19.643], [2.905, 7.435, 17.189], [2.917, 1.144, 23.862], [1.322, 0.484, 14.729], [3.308, 7.421, 19.232], [2.915, 10.21, 22.334], [6.42, 10.208, 22.333], [4.632, 0.46, 18.353], [4.668, 3.545, 21.856], [8.182, 6.816, 17.168], [6.42, 8.835, 23.803], [9.918, 8.834, 23.814], [8.179, 8.797, 21.851], [4.775, 6.252, 17.445], [2.916, 6.396, 23.863], [6.345, 10.192, 20.208], [4.668, 0.82, 22.047], [9.915, 4.954, 22.339], [8.167, 6.073, 22.043], [6.419, 1.143, 23.861], [2.888, 10.14, 20.238], [8.076, 0.04, 19.202], [4.667, 7.543, 23.435], [0.684, 9.661, 16.233], [1.16, 8.797, 21.851], [8.17, 3.547, 21.854], [9.895, 10.318, 20.06], [6.49, 4.688, 20.112], [1.296, 4.976, 17.933], [1.167, 0.824, 22.046], [2.914, 4.956, 22.341], [4.666, 6.07, 22.048], [1.27, 3.897, 19.669], [4.171, 2.057, 15.843], [6.419, 3.585, 23.809], [6.352, 7.423, 15.386], [8.17, 0.824, 22.042], [2.689, 9.012, 15.792], [4.533, 8.76, 17.432], [1.166, 3.545, 21.859], [2.913, 8.836, 23.802], [6.417, 6.395, 23.861], [8.17, 2.29, 23.436], [6.417, 4.957, 22.338], [7.737, 5.906, 15.307], [4.669, 8.795, 21.851], [8.799, 4.35, 17.827], [7.582, 1.949, 19.074], [6.357, 7.667, 17.525], [5.909, 7.465, 19.464], [2.488, 2.263, 19.689], [9.949, 4.859, 20.18], [8.169, 7.543, 23.434], [7.282, 9.457, 17.683], [9.913, 3.582, 23.812], [1.226, 0.715, 19.465], [3.918, 0.183, 16.526], [1.164, 7.544, 23.435], [2.968, 4.922, 20.277], [9.914, 6.391, 23.863], [9.918, 10.205, 22.336], [9.917, 1.14, 23.864], [1.165, 6.071, 22.047], [4.526, 9.14, 19.592], [0.804, 7.714, 17.216], [7.942, 1.444, 15.048], [10.106, 5.913, 17.456], [2.917, 3.585, 23.814], [1.167, 2.29, 23.441], [9.583, 0.121, 17.053], [9.963, 8.732, 14.9], [4.285, 4.398, 16.088], [8.398, 6.511, 13.516], [0.2, 6.911, 13.818], [5.3, 10.183, 15.075], [5.059, 4.126, 13.204], [4.549, 3.972, 18.351], [7.821, 9.75, 15.313], [3.029, 6.408, 15.428], [1.862, 0.198, 17.629], [4.117, 8.078, 13.99], [9.537, 2.353, 16.376], [6.985, 6.231, 11.63], [6.61, 4.342, 15.439], [8.934, 1.852, 11.578], [4.876, 2.242, 19.743], [5.88, 2.14, 14.137], [9.87, 5.526, 15.559]]}, "structure_after_r2SCAN": {"cell_angstrom": [10.5, 10.5, 29.0], "elements": "O Si Si O O Si Si O O Si O O Si O O O O O Si O O O O O O O O O Si O O Si O O O Si Si O O O Si O O O Si O O Si O O Si Si Si O Si O O O O Si O O Si Si Si O Si Si O O O O Hf Hf O Hf Hf O O O Hf Hf O O O O O O O O O O Hf O O O Hf Hf Hf O O O O O O Hf O Hf O O O O O O O O O Hf Hf Hf O O O Hf O O O Hf O O Hf Hf Hf O O Hf O O Hf O O Hf O Hf O O Pm O Pm O O O Pm O O Pm Pb Pb O O Pm Pm O", "tags": "1000101111101001001100001010101011101111000010000101110001101010001001101211121122121222121222211212211122211212112222212111111212112122221111221111111111111111111", "positions_angstrom": [[10.059, 0.098, 9.831], [2.773, 7.508, 6.018], [5.548, 6.995, 6.822], [3.584, 1.217, 7.763], [2.714, 2.46, 9.97], [3.217, 6.475, 8.528], [10.378, 4.962, 10.488], [1.944, 2.123, 12.493], [3.74, 0.048, 10.177], [4.406, 0.181, 11.678], [8.459, 2.467, 9.071], [2.497, 7.604, 7.617], [1.723, 0.62, 13.039], [8.548, 8.969, 5.86], [0.393, 4.509, 6.596], [2.054, 7.878, 12.333], [6.854, 7.806, 7.334], [10.115, 5.268, 8.959], [3.757, 1.419, 9.328], [5.648, 9.582, 11.691], [9.142, 8.653, 8.43], [6.147, 5.694, 6.06], [2.276, 0.732, 5.63], [8.913, 0.657, 7.397], [0.691, 3.616, 10.676], [10.33, 0.14, 5.252], [0.395, 10.571, 12.262], [8.212, 4.478, 7.304], [9.593, 0.369, 11.369], [4.796, 1.503, 5.48], [8.958, 4.469, 11.072], [2.027, 4.667, 6.55], [2.85, 6.743, 10.058], [7.318, 8.011, 10.423], [5.185, 2.086, 9.523], [0.05, 9.358, 8.85], [5.56, 3.624, 9.554], [3.138, 10.279, 12.702], [4.966, 1.584, 12.063], [4.618, 6.522, 12.273], [6.69, 4.342, 6.761], [7.545, 0.778, 5.136], [4.416, 7.71, 5.866], [2.776, 3.269, 6.14], [7.099, 9.509, 10.843], [5.593, 3.934, 7.903], [2.401, 5.958, 5.582], [9.656, 5.201, 7.412], [9.346, 6.672, 6.801], [8.334, 9.941, 11.902], [8.824, 0.057, 5.865], [2.101, 3.159, 11.283], [1.638, 7.424, 10.872], [0.916, 8.438, 9.848], [1.202, 10.078, 5.958], [2.55, 5.073, 8.038], [4.798, 6.534, 8.182], [0.445, 6.277, 11.236], [4.667, 4.667, 10.384], [6.364, 1.635, 5.893], [6.82, 3.544, 10.6], [6.475, 1.238, 7.476], [8.341, 3.031, 10.585], [3.366, 1.736, 6.247], [7.773, 1.135, 8.459], [0.888, 9.844, 7.548], [4.263, 4.976, 11.997], [8.456, 7.984, 7.126], [6.737, 3.186, 5.648], [2.686, 4.531, 11.904], [7.256, 0.136, 9.653], [1.851, 8.677, 5.364], [4.975, 5.792, 18.949], [4.956, 2.472, 22.854], [10.634, 2.609, 18.856], [8.59, 3.783, 19.073], [2.968, 7.432, 16.865], [3.204, 1.323, 23.278], [1.394, 0.644, 14.597], [3.542, 7.543, 18.823], [3.202, 10.389, 21.751], [6.708, 10.388, 21.749], [4.832, 0.568, 17.835], [4.955, 3.725, 21.272], [8.342, 6.892, 16.904], [6.707, 9.015, 23.219], [10.206, 9.014, 23.23], [8.466, 8.977, 21.267], [4.944, 6.34, 16.967], [3.203, 6.576, 23.279], [6.601, 10.332, 19.631], [4.955, 1.0, 21.463], [10.203, 5.134, 21.755], [8.455, 6.253, 21.459], [6.706, 1.323, 23.277], [3.148, 10.343, 19.696], [8.324, 0.165, 18.578], [4.955, 7.722, 22.851], [0.734, 9.717, 15.997], [1.447, 8.976, 21.267], [8.458, 3.727, 21.27], [10.132, 10.479, 19.512], [6.805, 4.803, 19.564], [1.659, 5.283, 17.45], [1.454, 1.004, 21.462], [3.202, 5.136, 21.757], [4.954, 6.25, 21.464], [1.598, 4.081, 19.111], [4.26, 2.176, 15.486], [6.707, 3.764, 23.225], [6.634, 7.465, 14.925], [8.457, 1.003, 21.459], [2.678, 9.026, 15.433], [4.618, 8.826, 16.922], [1.454, 3.725, 21.275], [3.201, 9.016, 23.219], [6.705, 6.575, 23.278], [8.457, 2.47, 22.852], [6.705, 5.136, 21.754], [8.02, 5.842, 15.115], [4.956, 8.975, 21.267], [8.918, 4.376, 17.222], [7.738, 2.048, 18.525], [6.501, 7.783, 17.0], [6.135, 7.589, 18.949], [2.755, 2.455, 19.032], [10.204, 5.18, 19.413], [8.457, 7.722, 22.85], [7.384, 9.575, 17.099], [10.201, 3.762, 23.229], [1.456, 0.908, 19.058], [3.971, 0.283, 16.103], [1.452, 7.723, 22.852], [3.248, 5.074, 19.728], [10.202, 6.571, 23.279], [10.205, 10.384, 21.752], [10.205, 1.319, 23.28], [1.453, 6.251, 21.463], [4.768, 9.264, 19.071], [0.859, 7.852, 16.985], [8.059, 1.481, 14.562], [10.267, 6.043, 17.343], [3.205, 3.765, 23.23], [1.454, 2.469, 22.857], [9.619, 0.288, 16.712], [10.05, 8.846, 14.603], [4.458, 4.524, 15.638], [8.698, 6.419, 13.318], [0.374, 6.967, 13.736], [5.398, 10.284, 14.664], [4.909, 4.12, 13.177], [4.863, 4.046, 17.86], [7.933, 9.804, 14.858], [3.134, 6.455, 15.054], [1.99, 0.317, 17.242], [4.178, 8.153, 13.796], [9.692, 2.444, 15.735], [7.078, 6.231, 11.681], [6.766, 4.355, 15.064], [8.976, 1.887, 11.53], [5.15, 2.329, 19.181], [5.956, 2.166, 13.964], [10.136, 5.62, 15.378]]}, "notes_on_the_results": {"known_limit": "Where our DFT code holds a lanthanide's 4f shell in the core, it uses pslibrary's PAW files with an added f projector. That projector was set by agreement with VASP, so a repeat in VASP isn't wholly independent. "}, "run_times": ["melt and quench of 2 cells with the learned potential PET-MAD, 64 runs (163 atoms): 2,333 to 4,987 s each on 4 vCPUs (AMD EPYC, Intel Xeon).", "r²SCAN relaxation in our DFT code, 128 runs (163 atoms): 156 to 1,598 s each on 16 vCPUs (AMD EPYC, Intel Xeon).", "HSE06 single point in our DFT code, 4 runs (163 atoms): 1,265 to 1,348 s each on 16 vCPUs (AMD EPYC, Intel Xeon)."]}